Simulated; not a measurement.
{"formula": "Ba2CaAu4Ge3", "space_group": "P-4m2", "property": "plasma frequency and Fermi velocity", "method": {"name": "r²SCAN", "program": "The DFT code and BoltzTraP2 26.3.1", "known_error": "In our tests on 28 metals, its plasma frequencies missed the measured ones by 13% in the median and were mostly too high, most of all in the magnets Fe and FeSn, at 1.7 and 2.6 times the measured."}, "notes": ["BoltzTraP2 interpolated the bands from 225 irreducible k-points. The sums over the Fermi surface are at 300 K, without spin–orbit coupling. The plasma frequency is Drude's, unscreened. All electrons are taken to have one mean free path λ, which isn't calculated. Correlations that make electrons heavier are left out."], "structure": {"cell": {"a": 4.644, "c": 11.267}, "sites": [["Ba", "2g", 0, 0.5, 0.2709], ["Ca", "1a", 0, 0, 0], ["Au", "1c", 0.5, 0.5, 0.5], ["Au", "1d", 0, 0, 0.5], ["Au", "2g", 0, 0.5, 0.8477], ["Ge", "1b", 0.5, 0.5, 0], ["Ge", "2g", 0, 0.5, 0.6182]], "relaxed_in": "r²SCAN", "starting_structure": "a calculated one from the Alexandria database"}, "values": {"plasma_frequency_eV": 3.25, "rms_fermi_velocity_1e5_m_per_s": 4.87, "resistivity_times_mean_free_path_1e-16_ohm_m2": 24.0, "lowest_plasma_frequency_eV": 2.7, "highest_plasma_frequency_eV": 3.5, "resistivity_times_mean_free_path_along_best_axis_1e-16_ohm_m2": 20.9, "resistivity_times_mean_free_path_along_worst_axis_1e-16_ohm_m2": 34.3}, "ground_state": {"method": "r²SCAN", "program": "dft", "energy_above_hull_meV_per_atom": 115, "magnetic_order": "none"}, "notes_on_the_results": {"notes": ["The plasma frequency is 3.50 eV in the ab plane and 2.70 along c, with a root mean square of 3.25. On their own k-mesh, these sums have 0.42 states per eV and atom at the Fermi level.", "The resistivity times λ is 20.9 × 10⁻¹⁶ Ω m² in the ab plane and 34.3 along c, with a harmonic mean of 24.0."]}, "run_times": {"this_property": ["r²SCAN single point with band energies (10 atoms, 196 k-points, bands at 40 k-points): 35 s on 4 vCPUs (Intel Xeon).", "r²SCAN single point with band energies, 4 runs (10 atoms, 196 k-points): from 8 s (bands at 92 k-points) to 65 s (bands at 320 k-points) on 16 vCPUs, summing to 2.3 min.", "BoltzTraP2, band interpolation and Boltzmann transport, 3 runs (10 atoms, 6 bands): from 3 s (40 irreducible k-points) to 4 s (225 irreducible k-points) on 4 vCPUs (AMD EPYC), summing to 11 s.", "Together these used 40 vCPU-minutes."]}}